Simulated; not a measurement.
{"property": "XPS core-level shifts at a defect", "host": "crystalline InGaZnO₄, with Ga and Zn ordered in rows", "formula": "InGaZnO4", "space_group": "P2/m", "defect": "an interstitial In", "symbol": "In_i(+3)", "charge": 3, "series": ["Core-level shifts of the host's atoms around native defects in crystalline InGaZnO₄, with Ga and Zn ordered in rows"], "method": "Every value is calculated by DFT, and not measured, in the plane-wave PAW program VASP 6.6.1. The cell has 168 sites, on a lattice from r²SCAN in our DFT code, with one mean-value k-point, a cutoff of 410 eV, a finer grid for the density than usual and the PAW files Ga_d_GW, In_d, O and Zn. The start is the lowest state of this charge in an earlier search of many sites, shapes and spins, in r²SCAN and HSE06. Its relaxation is in the meta-GGA r²SCAN, as a closed shell. That state's bonds, charges and core levels are used to choose at most three atoms, within 5.5 Å of the defect. On that structure, r²SCAN, the screened hybrid HSE06 and the GGA PBEsol give each one's binding energy as the difference of two total energies (ΔSCF), without and with a whole core hole. Its electron leaves the cell, the valence electrons relax, and the atoms and the other core electrons are held. The hole has no spin, and there is no spin–orbit coupling. Such an energy holds a constant of the PAW file, so only its shift is given, from a reference in the same supercell. Our own code aligns each cell with the perfect one by its far atoms' core levels, and takes out the potential of a charged defect's images, as Kumagai and Oba's point charges (Phys. Rev. B 89, 195205) in the crystal's calculated static permittivity. Bader charges are from critic2, with the smooth valence density summed in the whole density's basins, so they can differ from all-electron ones. The warm-ups start from neutral atoms' density, which in a charged cell draws a harmless warning from VASP's mixer (BRMIX).", "definitions": "A positive shift is to a higher binding energy. It's that between two peaks of one sample, with one Fermi level, in the limit of few defects. A defect that moves the Fermi level also moves all the peaks together, which isn't counted. A charged defect's own potential is counted, with no screening by free carriers or by a nearby defect of the other sign. The initial-state part is from the Kohn–Sham core level in the ground state, and the screening part is the rest, which is negative where the electrons screen the hole better than at the reference. The final state is the one that an SCF with a closed shell reached, and there are no satellites, widths or intensities. Few atoms lie beside a dilute defect, so a shift doesn't show that its peak could be seen. A small v is a vacancy.", "lab_check": "This method missed its lab check, whose mark was a mean miss of 25%. On 36 shifts of a host's atom with one or two known bonds changed, r²SCAN's mean miss was 0.63 eV, or 56% of the measured shifts' mean size (59% in HSE06 and 52% in PBEsol). Of the 34 that were measured at 0.3 eV or more, it gave 33 the right sign and 1 almost no shift, but it gave the smaller shift of Si–H in silicon the wrong sign. All are lines of O, C, Si, Ge or As, so no metal's line was checked, and none was measured at a lone defect in a bulk crystal. They are of the same bond at a surface, at an interface or in a film, where its strain, screening and charge differ. Our shift was too large in 13 of the 14 where our defect was charged (mostly O–H), and too small in 15 of the 22 where it was neutral. On 6 shifts between two forms of a guest, mostly in heavily doped or implanted samples, r²SCAN's mean miss was 2.55 eV (89%), with every sign right. Most of that miss is from two shifts in SiO₂ between forms of opposite charge, which it made about 2.5 times too large.", "known_error": "In our tests in r²SCAN, a cell about twice as large moved 35 shifts at 16 charged defects by a mean 0.02 eV (1.5% of their mean size) and at most 0.08, and 12 shifts at 6 neutral ones by a mean 0.04 eV (6%) and at most 0.15, at a deep defect in silicon. A cutoff of 600 eV with harder PAW files for the light elements moved 20 shifts by a mean 0.01 eV (0.7%). Like atoms' core levels in the perfect cells differ by up to 0.04 eV, and mostly by under 0.01, so a shift of under 0.1 eV means little. Searching 47 defects again, with three times the random moves, found a state that was over 0.1 eV lower at 5 of their 154 stable charges (3%), all in oxides.", "lines": [{"line": "Zn 2p", "atom": "Zn3", "which": "part of the defect itself, on no site of Zn's own or sharing one", "neighbours_in_r²SCAN": "4 O at 1.92 to 2.03 Å, 1 Zn at 2.36 Å and 1 In at 2.90 Å", "Bader_charge_in_r²SCAN_e": 1.23, "against": "the line of Zn in the perfect crystal", "shift_eV": {"r²SCAN": 1.6, "HSE06": 1.62, "PBEsol": 1.49}, "agreement_between_methods": "The three methods agree on the sign. They span 0.13 eV, or 8% of their mean size.", "parts_in_r²SCAN_eV": {"initial_state": 2.09, "screening": -0.49}, "alignment_and_images_included_in_r²SCAN_eV": 0.96, "reference_sites_in_r²SCAN": [{"neighbours": "5 O at 1.97 to 2.34 Å", "Bader_charge_e": 1.33}]}, {"line": "O 1s", "atom": "O15", "which": "the O whose bonds the defect changes most, or one of several such, which is on or near a site of its own, 2.0 Å from the nearest part of the defect", "neighbours_in_r²SCAN": "2 Ga at 1.90 to 1.91 Å, 1 In at 2.05 Å and 1 Zn at 2.45 Å", "Bader_charge_in_r²SCAN_e": -1.29, "against": "the line of O on the same kind of site in the perfect crystal", "shift_eV": {"r²SCAN": 1.11, "HSE06": 1.15, "PBEsol": 1.06}, "shift_from_the_mean_line_of_all_its_sites_eV": {"r²SCAN": 1.37, "HSE06": 1.42, "PBEsol": 1.32}, "agreement_between_methods": "The three methods agree on the sign. They span 0.09 eV, or 8% of their mean size.", "parts_in_r²SCAN_eV": {"initial_state": 1.13, "screening": -0.02}, "alignment_and_images_included_in_r²SCAN_eV": 0.86, "reference_sites_in_r²SCAN": [{"share": 0.25, "neighbours": "2 Ga at 1.88 to 2.15 Å and 2 Zn at 1.97 to 1.98 Å", "Bader_charge_e": -1.3, "shift_from_the_mean_eV": 0.07}, {"is_this_atom's": true, "share": 0.25, "neighbours": "2 Ga at 1.89 to 1.90 Å and 2 Zn at 1.99 to 2.34 Å", "Bader_charge_e": -1.3, "shift_from_the_mean_eV": 0.27}, {"share": 0.25, "neighbours": "1 Zn at 1.98 Å and 3 In at 2.15 to 2.17 Å", "Bader_charge_e": -1.28, "shift_from_the_mean_eV": -0.24}, {"share": 0.25, "neighbours": "1 Ga at 1.94 Å and 3 In at 2.21 to 2.23 Å", "Bader_charge_e": -1.3, "shift_from_the_mean_eV": -0.1}]}, {"line": "In 3d", "atom": "In4", "which": "part of the defect itself, on no site of In's own or sharing one", "neighbours_in_r²SCAN": "5 O at 2.03 to 2.20 Å and 1 Zn at 2.90 Å", "Bader_charge_in_r²SCAN_e": 1.89, "against": "the mean line of In's sites in the perfect crystal", "shift_eV": {"r²SCAN": 1.26, "HSE06": 1.32, "PBEsol": 1.27}, "agreement_between_methods": "The three methods agree on the sign. They span 0.06 eV, or 5% of their mean size.", "parts_in_r²SCAN_eV": {"initial_state": 1.28, "screening": -0.02}, "alignment_and_images_included_in_r²SCAN_eV": 0.91, "reference_sites_in_r²SCAN": [{"share": 0.5, "neighbours": "6 O at 2.17 to 2.23 Å", "Bader_charge_e": 1.94, "shift_from_the_mean_eV": -0.03}, {"share": 0.5, "neighbours": "6 O at 2.15 to 2.21 Å", "Bader_charge_e": 1.94, "shift_from_the_mean_eV": 0.03}]}], "structure_in_r²SCAN": {"shape": "One In lies on a 5-fold site of Zn, with 5 O at 2.03 to 2.20 Å and 1 Zn at 2.89 Å. One Zn lies between the sites, with 4 O at 1.92 to 2.03 Å, 1 Zn at 2.36 Å and 1 In at 2.89 Å. One Zn lies between the sites, with 4 O at 1.92 to 2.03 Å, 1 Zn at 2.36 Å and 1 In at 2.90 Å. One In lies on a 5-fold site of Zn, with 5 O at 2.03 to 2.20 Å and 1 Zn at 2.90 Å. A 6-fold site of In is empty, 3.67 Å from the In, 1.18 Å from the Zn and 1.18 Å from the Zn. The empty site of In is of kind 1 of 2, which has 6 O at 2.17 to 2.23 Å in the perfect crystal.", "largest_force_eV_per_Å": 0.03, "triplet_above_the_closed_shell_at_this_structure_and_k_point_eV": 2.44, "nearest_and_most_shifted_atoms": {"columns": "atom, x, y and z (Å from the defect's middle), Bader charge (e), and initial-state shift (eV; In 3d, O 1s and Zn 2p) from its own site in the perfect crystal, or for one of the defect's own atoms from its reference", "rows": ["In1 0.005 -1.981 3.089 +1.89 +1.28", "Zn2 0.016 0.182 1.165 +1.23 +2.09", "Zn3 -0.017 -0.183 -1.166 +1.23 +2.09", "In4 -0.005 1.982 -3.088 +1.89 +1.28", "O5 -1.730 0.964 1.085 -1.26 +1.01", "O6 1.731 -0.964 -1.085 -1.26 +1.01", "O7 -1.763 -1.013 -1.215 -1.27 +1.00", "O8 1.764 1.012 1.216 -1.27 +1.00", "O9 -0.027 -1.829 0.991 -1.27 +1.36", "O10 0.028 1.828 -0.991 -1.27 +1.36", "O11 -0.074 -0.112 -3.198 -1.32 +1.39", "O12 -1.802 2.896 -3.360 -1.29 +1.08", "O13 1.803 -2.894 3.361 -1.29 +1.08", "O14 0.077 0.113 3.198 -1.32 +1.38", "O15 -1.792 -2.946 3.240 -1.29 +1.13", "O16 1.793 2.948 -3.240 -1.29 +1.13", "O17 -0.086 1.837 -5.279 -1.30 +1.55", "O18 0.088 -1.837 5.280 -1.30 +1.55"]}, "primitive_cell_Å": ["6.6346 0.0248 0.0275", "-1.6479 2.8543 0.0000", "1.6985 0.9806 8.6074"], "supercell_matrix": [[-2, -3, 1], [0, 3, -1], [-1, -3, -1]], "nearest_image_Å": 13.2}, "run_times": ["r²SCAN relaxation in VASP, with core levels and a triplet's single point (169 atoms): 1,565 s on 16 vCPUs (AMD EPYC).", "r²SCAN relaxation of the perfect cell in VASP, with core levels (168 atoms): 1,183 s on 16 vCPUs (AMD EPYC).", "r²SCAN single point in VASP, and its Bader charges in critic2, 2 runs (168 to 169 atoms): 760 to 901 s each on 16 vCPUs (AMD EPYC, Intel Xeon).", "r²SCAN single points without a core hole and with each, in VASP, from a semilocal warm-up, 4 runs (168 to 169 atoms): 1,094 to 4,280 s each on 16 vCPUs (AMD EPYC).", "HSE06 single point without a core hole, in VASP, from a semilocal warm-up, 2 runs (168 to 169 atoms): 3,628 to 3,777 s each on 16 vCPUs (AMD EPYC).", "HSE06 single point with a core hole, in VASP, from a semilocal warm-up, 10 runs (168 to 169 atoms): 2,293 to 4,495 s each on 16 vCPUs (AMD EPYC, Intel Xeon).", "PBEsol single points without a core hole and with each, in VASP, from a semilocal warm-up, 4 runs (168 to 169 atoms): 609 to 3,202 s each on 16 vCPUs (AMD EPYC).", "PBEsol single point without a core hole, in VASP, from a semilocal warm-up (168 atoms): 293 s on 16 vCPUs (AMD EPYC)."]}